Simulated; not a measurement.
{"formula": "TlY(SO4)2", "space_group": "C2/m", "property": "band gap", "method": {"name": "HSE06, without phonons or spin–orbit coupling, but for the values that name the coupling", "program": "dft", "known_error": "In our tests on 56 compounds of Tl, Pb or Bi, HSE06 without spin–orbit coupling missed the measured gap by 0.5 eV on average, and was usually too wide."}, "notes": ["The change that spin–orbit coupling makes to the gap is from HSE06 made self-consistent with it.", "In our tests on 16 gaps under 4 eV, HSE06 with the coupling was 0.2 eV narrower than measured on average, and it can be 1 eV narrower in an ionic crystal.", "Coordinates of k are in the reciprocal axes of the conventional cell."], "caution": "The crystal's structure or ground state is in some doubt; see the notes after the results.", "structure": {"cell": {"a": 8.915, "b": 5.483, "c": 8.362, "beta": 93}, "sites": [["Tl", "2a", 0, 0, 0], ["Y", "2c", 0, 0, 0.5], ["S", "4i", 0.363, 0, 0.7185], ["O", "4i", 0.2352, 0, 0.5974], ["O", "4i", 0.3147, 0, 0.8811], ["O", "8j", 0.0438, 0.2804, 0.3114]], "relaxed_in": "r²SCAN", "starting_structure": "a calculated one from the Alexandria database"}, "values": {"band_gap_eV": 6.77, "gap_type": "indirect", "valence_top_at": "zone-boundary point k = (0.5, 0.5, −0.5)", "conduction_bottom_at": "zone-boundary point k = (0, 0, 0.5)", "least_direct_gap_eV": 6.86, "least_direct_gap_at": "zone-boundary point k = (0, 0, 0.5)", "band_gap_with_spin_orbit_eV": 6.43, "least_direct_gap_with_spin_orbit_eV": 6.52}, "ground_state": {"method": "r²SCAN", "program": "dft", "energy_above_hull_meV_per_atom": 20, "band_gap_eV": 5.83, "band_gap_with_spin_orbit_eV": 5.45, "magnetic_order": "none"}, "notes_on_the_results": {"notes": ["The remaining notes are on the crystal's structure and ground state.", "The crystal lies 20 meV per atom above another structure of this formula, one built by analogy with a form of TlBiS₂O₈, in space group C2/c."]}, "run_times": {"this_property": ["HSE06 single point with band energies, 2 runs (12 atoms): 8 s (18 k-points, bands at 2 k-points) and 15 s (30 k-points, bands at 8 k-points) on 16 vCPUs (Intel Xeon).", "HSE06+SOC single point with band energies (12 atoms, 18 k-points, bands at 2 k-points): 59 s on 16 vCPUs (Intel Xeon).", "Together these used 22 vCPU-minutes."]}}